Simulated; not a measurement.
{"material": "amorphous SiO₂/largely crystalline HfO₂ with an oxide layer of 75% Lu and 25% P", "family": "dipole layers between amorphous silica and largely crystalline hafnia", "design": {"dopant": "Lu", "codopant": "P", "share": 25}, "added_cations_1e14_per_cm2": {"Lu": 5.44, "P": 1.81}, "method": "Learned potentials made this structure. NEP89 quenched the two films, and PET-MAD relaxed them, and then, with every mass set to 25 u, melted the middle of the stack at 5000 K, held it at 3200 K for 4.5 ps, cooled it to 1400 K in 9 ps and then to 100 K, and relaxed it. r²SCAN at 500 eV (PAW, Γ point, dipole correction) then relaxed it for up to 12 steps, towards 0.12 eV/Å. Atoms tagged 0 stayed where the potentials put them, and those tagged 2 moved as one body. The undoped stacks' and crystalline oxides' values were calculated beforehand in the DFT code, with the same PAW files. A threshold shift is the vacuum step of a blank, which is the same stack with a layer of HfO₂, less this stack's. In trials with P alone, no chain of bonds joined the silica to the hafnia in 3 of 16 cells. The shift of such a cell is that of two separate faces with the oxide between them, and not of a bonded gate stack.", "check_against_measurements": "This method missed its check: for six elements, differences between mean shifts were 0.32 V off, where 0.25 was allowed and predicting no change gives 0.44. That supports a large change's direction, and not its size. The other quantities are unchecked. No measured shift was compared for Lu. No measured shift was compared for P.", "limits": "There is no silicon channel, gate metal or fixed charge, and the layer was put at the interface by hand. The potentials have no explicit long-range electrostatics. PET-MAD's energies favour large dipoles more than r²SCAN's do, so it probably exaggerates differences between layers. The slab's free faces can set its gap. The melt's height is fixed by an assumed volume for each oxide, which the added thickness mostly repeats.", "note": "This is one small glass. Its step scatters from glass to glass by 0.6 to 1.2 V, depending on the layer, so only the mean of many is a prediction. A state's shares are as the DFT code divides it among the atoms, and another division would give other shares.", "zero_of_the_shifts": "The blank only adds HfO₂ to HfO₂, which should shift nothing, yet its vacuum step lies 0.26 ± 0.05 V from that of the stack with no layer, for an unknown cause. So the zero of these shifts is unsure by about that much, and those from the blank were mostly more negative than the measured ones.", "threshold_shift_of_all_cells_V": {"mean": -0.301, "standard_error": 0.088, "cells": 125, "mean_from_the_stack_with_no_layer": -0.046}, "r2SCAN": {"vacuum_step_hafnia_less_silica_eV": -0.834, "slab_gap_eV": 4.076, "highest_filled_state_shares": {"Si": 0.0, "O": 0.88, "Hf": 0.06, "Lu": 0.06, "P": 0.0}, "lowest_empty_state_shares": {"Si": 0.0, "O": 0.47, "Hf": 0.52, "Lu": 0.01, "P": 0.0}, "threshold_shift_V": -0.782, "largest_force_left_eV_per_angstrom": 0.109, "dopants": {"Lu": {"effective_coordination_number": 5.4, "oxygen_bond_angstrom": 2.194, "share_of_its_oxygens_on_Si": 0.52, "share_of_its_oxygens_on_Hf": 0.56}, "P": {"effective_coordination_number": 3.93, "oxygen_bond_angstrom": 1.531, "share_of_its_oxygens_on_Si": 0.38, "share_of_its_oxygens_on_Hf": 0.25}}, "Si_O_Si_bridges": 39, "oxygens_on_one_Si": 18, "O_O_bonds": 0}, "structure_from_the_learned_potentials": {"cell_angstrom": [10.5, 10.5, 29.0], "elements": "Si O Si O O O O O O Si O O O O Si Si O Si O Si O O O O Si O Si Si O O Si O O Si Si Si O O O Si O Si O O O Si Si Si Si O O O O O O O O O O O Si Si O O Si O O Si O O O O Hf O O O O O O O O O O O Hf Hf Hf O Hf O O O O O Hf Hf O O Hf O Hf O O O Hf O O O O Hf Hf O O Hf O O O O Hf Hf O O Hf Hf O O Hf O O Hf O O O Hf Hf O O O Hf O Hf O Hf O Lu P O O O Lu Lu O O Lu P O O O O O O O Lu O Lu O", "tags": "1110101011001010111000011000011000001001101011011110011011100010000111001111212221121112122211122121222212112221222121112112111221111221122122221111111111111111111111", "positions_angstrom": [[6.192, 9.708, 10.553], [0.294, 0.504, 10.16], [0.585, 5.932, 16.933], [9.895, 1.526, 5.975], [3.799, 2.058, 12.153], [2.95, 8.216, 5.252], [6.669, 9.315, 15.102], [3.954, 6.67, 8.677], [9.95, 6.23, 11.031], [7.857, 4.179, 15.875], [7.539, 0.433, 5.206], [5.524, 9.154, 5.177], [0.652, 4.178, 12.788], [8.316, 4.594, 7.618], [5.354, 5.678, 16.029], [4.426, 3.384, 8.5], [1.431, 2.73, 10.416], [6.993, 5.281, 8.347], [8.165, 2.985, 16.91], [0.412, 2.685, 6.517], [1.203, 8.597, 7.164], [1.874, 0.763, 8.142], [1.94, 2.366, 6.101], [6.377, 6.748, 7.877], [0.739, 6.898, 10.321], [10.326, 4.081, 5.952], [7.068, 9.426, 5.648], [8.041, 10.284, 8.247], [0.317, 2.795, 8.146], [5.564, 8.47, 9.724], [0.408, 0.353, 11.802], [9.375, 7.399, 7.198], [2.1, 6.208, 6.747], [9.219, 7.242, 5.58], [4.06, 9.236, 5.907], [2.875, 1.327, 6.952], [8.733, 3.704, 14.583], [3.12, 4.274, 8.172], [8.546, 5.795, 5.255], [8.716, 5.165, 10.962], [3.828, 5.323, 15.707], [1.636, 7.568, 5.974], [6.234, 4.34, 15.682], [5.764, 4.244, 8.147], [7.568, 5.444, 9.872], [5.092, 1.941, 11.119], [8.265, 1.59, 6.083], [5.118, 7.744, 8.364], [0.362, 3.225, 11.546], [4.574, 3.001, 10.032], [7.59, 10.147, 9.768], [0.289, 7.352, 5.047], [3.415, 0.221, 5.908], [9.453, 3.679, 10.778], [2.924, 5.536, 12.934], [9.588, 9.929, 7.911], [8.169, 5.045, 12.46], [6.577, 9.364, 12.043], [10.273, 1.82, 12.26], [7.849, 1.303, 7.662], [10.303, 8.498, 7.961], [2.657, 5.803, 8.221], [1.446, 5.886, 9.292], [7.112, 9.356, 7.28], [8.732, 4.411, 6.074], [4.313, 8.902, 7.458], [8.168, 8.371, 5.046], [0.967, 1.679, 9.189], [10.176, 9.732, 12.679], [0.131, 8.143, 9.502], [4.19, 2.051, 7.598], [7.878, 3.098, 5.581], [3.923, 9.935, 18.663], [4.077, 0.174, 13.713], [0.531, 5.752, 20.332], [8.191, 1.193, 14.207], [0.618, 4.206, 23.953], [2.58, 3.78, 19.446], [4.12, 4.206, 23.953], [0.62, 9.455, 23.954], [9.372, 1.796, 21.944], [4.063, 0.862, 20.241], [5.247, 3.435, 18.876], [7.62, 9.454, 23.953], [7.795, 7.786, 15.851], [0.259, 8.688, 14.781], [2.296, 0.982, 16.19], [4.121, 9.454, 23.953], [2.303, 6.621, 19.747], [5.871, 9.772, 22.134], [5.868, 1.799, 21.944], [9.371, 9.771, 22.133], [0.763, 4.974, 15.611], [2.735, 8.44, 19.228], [9.025, 1.282, 16.073], [2.369, 8.304, 23.524], [4.117, 7.014, 23.891], [2.413, 0.861, 18.228], [9.371, 3.055, 23.526], [3.059, 2.841, 16.284], [4.12, 5.639, 22.423], [7.622, 4.205, 23.954], [7.622, 7.013, 23.894], [4.122, 1.765, 23.9], [9.407, 4.677, 19.648], [2.37, 4.524, 22.135], [1.972, 5.986, 17.829], [3.358, 7.969, 13.351], [9.371, 4.519, 22.131], [5.87, 3.054, 23.527], [9.371, 8.304, 23.524], [5.587, 8.628, 19.303], [0.62, 7.013, 23.897], [4.122, 0.392, 22.428], [2.364, 7.05, 21.94], [4.167, 5.977, 20.191], [0.621, 1.764, 23.899], [7.687, 8.014, 17.833], [6.055, 2.052, 19.791], [5.946, 6.65, 19.503], [2.372, 1.802, 21.945], [7.952, 2.965, 19.833], [9.364, 1.451, 19.771], [2.37, 3.056, 23.528], [0.588, 0.574, 20.336], [1.749, 9.845, 15.087], [2.094, 1.994, 19.874], [5.872, 4.522, 22.135], [5.871, 7.047, 21.942], [7.232, 9.772, 18.643], [0.401, 1.58, 16.191], [8.784, 0.492, 18.018], [7.631, 5.749, 20.158], [7.622, 0.389, 22.426], [0.62, 5.641, 22.424], [6.436, 2.336, 11.842], [2.28, 1.903, 14.051], [7.62, 1.763, 23.896], [0.622, 0.392, 22.427], [0.091, 2.998, 19.519], [7.622, 5.638, 22.424], [9.374, 7.047, 21.942], [5.87, 8.304, 23.523], [2.371, 9.776, 22.136], [9.712, 5.608, 13.987], [2.383, 6.937, 12.865], [9.206, 9.673, 15.627], [0.177, 7.394, 16.327], [8.89, 7.674, 14.083], [2.399, 4.115, 14.561], [4.579, 8.944, 14.871], [5.4, 5.92, 17.684], [5.865, 7.048, 15.373], [8.012, 9.715, 13.477], [3.058, 1.048, 13.054], [5.832, 0.602, 18.297], [8.318, 5.756, 15.882], [3.884, 9.912, 16.658], [9.914, 5.372, 17.92], [1.037, 7.043, 13.67], [5.143, 0.458, 10.467], [1.889, 7.332, 11.399], [8.194, 2.767, 12.783], [2.034, 0.286, 12.149], [3.668, 4.233, 17.767], [7.62, 0.314, 20.324]]}, "structure_after_r2SCAN": {"cell_angstrom": [10.5, 10.5, 29.0], "elements": "Si O Si O O O O O O Si O O O O Si Si O Si O Si O O O O Si O Si Si O O Si O O Si Si Si O O O Si O Si O O O Si Si Si Si O O O O O O O O O O O Si Si O O Si O O Si O O O O Hf O O O O O O O O O O O Hf Hf Hf O Hf O O O O O Hf Hf O O Hf O Hf O O O Hf O O O O Hf Hf O O Hf O O O O Hf Hf O O Hf Hf O O Hf O O Hf O O O Hf Hf O O O Hf O Hf O Hf O Lu P O O O Lu Lu O O Lu P O O O O O O O Lu O Lu O", "tags": "1110101011001010111000011000011000001001101011011110011011100010000111001111212221121112122211122121222212112221222121112112111221111221122122221111111111111111111111", "positions_angstrom": [[6.133, 9.708, 10.484], [0.222, 0.479, 10.116], [0.17, 5.833, 16.934], [9.895, 1.526, 5.975], [3.658, 1.922, 12.068], [2.95, 8.216, 5.252], [6.429, 9.277, 15.062], [3.954, 6.67, 8.677], [9.89, 6.173, 10.963], [7.526, 4.159, 15.861], [7.539, 0.433, 5.206], [5.524, 9.154, 5.177], [0.414, 4.1, 12.81], [8.316, 4.594, 7.618], [4.987, 5.643, 16.11], [4.426, 3.384, 8.5], [1.346, 2.704, 10.44], [6.976, 5.293, 8.307], [7.882, 2.96, 16.877], [0.412, 2.685, 6.517], [1.203, 8.597, 7.164], [1.874, 0.763, 8.142], [1.94, 2.366, 6.101], [6.356, 6.738, 7.784], [0.683, 6.87, 10.305], [10.326, 4.081, 5.952], [7.068, 9.426, 5.648], [8.041, 10.284, 8.247], [0.317, 2.795, 8.146], [5.592, 8.427, 9.677], [0.263, 0.286, 11.764], [9.375, 7.399, 7.198], [2.1, 6.208, 6.747], [9.219, 7.242, 5.58], [4.06, 9.236, 5.907], [2.875, 1.327, 6.952], [8.343, 3.713, 14.531], [3.12, 4.274, 8.172], [8.546, 5.795, 5.255], [8.644, 5.132, 10.904], [3.473, 5.286, 15.725], [1.636, 7.568, 5.974], [5.9, 4.33, 15.764], [5.764, 4.244, 8.147], [7.511, 5.485, 9.826], [4.979, 1.868, 11.073], [8.265, 1.59, 6.083], [5.116, 7.724, 8.329], [0.223, 3.17, 11.529], [4.536, 3.01, 10.037], [7.564, 10.153, 9.763], [0.289, 7.352, 5.047], [3.415, 0.221, 5.908], [9.347, 3.632, 10.71], [2.696, 5.438, 12.933], [9.588, 9.929, 7.911], [8.044, 5.012, 12.372], [6.411, 9.359, 11.991], [10.135, 1.753, 12.212], [7.849, 1.303, 7.662], [10.303, 8.498, 7.961], [2.657, 5.803, 8.221], [1.438, 5.897, 9.276], [7.112, 9.356, 7.28], [8.732, 4.411, 6.074], [4.313, 8.902, 7.458], [8.168, 8.371, 5.046], [0.936, 1.66, 9.188], [9.982, 9.677, 12.616], [0.101, 8.138, 9.503], [4.19, 2.051, 7.598], [7.878, 3.098, 5.581], [3.452, 9.819, 18.666], [3.909, 0.086, 13.693], [-0.032, 5.651, 20.336], [8.018, 1.144, 14.169], [0.032, 4.077, 23.957], [2.035, 3.577, 19.411], [3.533, 4.077, 23.958], [0.033, 9.326, 23.958], [8.785, 1.668, 21.948], [3.497, 0.716, 20.255], [4.725, 3.396, 18.985], [7.033, 9.325, 23.957], [7.538, 7.75, 15.853], [0.007, 8.623, 14.763], [1.966, 0.922, 16.173], [3.534, 9.326, 23.958], [1.735, 6.57, 19.786], [5.284, 9.643, 22.138], [5.282, 1.67, 21.948], [8.784, 9.643, 22.137], [0.408, 4.875, 15.628], [2.234, 8.362, 19.257], [8.712, 1.206, 16.065], [1.782, 8.175, 23.528], [3.53, 6.886, 23.895], [1.927, 0.697, 18.194], [8.784, 2.926, 23.53], [2.701, 2.778, 16.309], [3.534, 5.511, 22.428], [7.035, 4.076, 23.958], [7.036, 6.884, 23.898], [3.535, 1.636, 23.905], [8.879, 4.589, 19.608], [1.783, 4.395, 22.139], [1.53, 5.893, 17.864], [3.178, 7.853, 13.424], [8.784, 4.39, 22.135], [5.284, 2.926, 23.531], [8.784, 8.175, 23.529], [5.129, 8.504, 19.258], [0.033, 6.884, 23.902], [3.535, 0.264, 22.432], [1.778, 6.921, 21.944], [3.565, 5.851, 20.203], [0.034, 1.635, 23.904], [7.387, 8.031, 17.79], [5.511, 1.958, 19.815], [5.374, 6.536, 19.609], [1.785, 1.673, 21.95], [7.387, 2.855, 19.842], [8.807, 1.37, 19.779], [1.783, 2.928, 23.532], [0.012, 0.451, 20.337], [1.478, 9.803, 15.022], [1.552, 1.814, 19.853], [5.285, 4.393, 22.14], [5.284, 6.919, 21.946], [6.747, 9.702, 18.608], [0.082, 1.534, 16.128], [8.283, 0.45, 17.993], [7.078, 5.642, 20.171], [7.035, 0.261, 22.43], [0.033, 5.513, 22.428], [6.308, 2.207, 11.846], [2.14, 1.85, 13.994], [7.034, 1.634, 23.9], [0.035, 0.263, 22.431], [-0.466, 2.902, 19.53], [7.036, 5.51, 22.428], [8.787, 6.918, 21.946], [5.283, 8.176, 23.528], [1.785, 9.647, 22.141], [9.433, 5.578, 13.984], [2.191, 6.852, 12.904], [8.973, 9.618, 15.625], [-0.183, 7.302, 16.303], [8.648, 7.643, 14.041], [2.085, 4.052, 14.569], [4.334, 8.882, 14.918], [4.947, 5.849, 17.759], [5.555, 7.014, 15.494], [7.812, 9.661, 13.443], [2.91, 0.966, 13.018], [5.318, 0.534, 18.321], [8.015, 5.731, 15.841], [3.526, 9.812, 16.67], [9.476, 5.294, 17.907], [0.831, 6.966, 13.685], [5.062, 0.432, 10.324], [1.768, 7.303, 11.438], [8.06, 2.71, 12.737], [1.877, 0.193, 12.134], [3.184, 4.191, 17.821], [7.09, 0.183, 20.322]]}, "run_times": ["melt and quench of 2 cells with the learned potential PET-MAD, 64 runs (166 atoms): 4,031 to 7,036 s each on 4 vCPUs (AMD EPYC).", "r²SCAN relaxation, 126 runs (166 atoms): 109 to 1,159 s each on 16 vCPUs (AMD EPYC, Intel Xeon).", "HSE06 single point, 4 runs (166 atoms): 487 to 1,197 s each on 16 vCPUs (AMD EPYC, Intel Xeon)."]}